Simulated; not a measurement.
{"formula": "Rb3Tl2AgCl6", "space_group": "C2/m", "property": "band gap", "method": {"name": "HSE06, without phonons or spin–orbit coupling, but for the values that name the coupling", "program": "dft", "known_error": "In our tests on ten halides of Tl or Pb, HSE06 without spin–orbit coupling missed the measured gap by 0.3 eV on average, either way."}, "notes": ["The change that spin–orbit coupling makes to the gap is from HSE06 made self-consistent with it.", "In our tests on five halides of Tl or Pb, HSE06's gap with the coupling was 0.4 to 1.0 eV narrower than the measured one.", "Coordinates of k are in the reciprocal axes of the conventional cell."], "caution": "The crystal's structure or ground state is in some doubt; see the notes after the results.", "structure": {"cell": {"a": 7.821, "b": 13.489, "c": 7.54, "beta": 110.35}, "sites": [["Rb", "2a", 0, 0, 0], ["Rb", "4g", 0, 0.3251, 0], ["Tl", "4h", 0, 0.1635, 0.5], ["Ag", "2d", 0, 0.5, 0.5], ["Cl", "4i", 0.2733, 0, 0.7336], ["Cl", "8j", 0.2738, 0.1526, 0.2756]], "relaxed_in": "r²SCAN+rVV10", "starting_structure": "a calculated one from the Alexandria database"}, "values": {"band_gap_eV": 4.5, "gap_type": "indirect, but nearly direct", "valence_top_at": "zone-boundary point k = (0, 1, 0.5)", "conduction_bottom_at": "zone-boundary point k = (0, 0, 0.5)", "least_direct_gap_eV": 4.53, "least_direct_gap_at": "zone-boundary point k = (0, 0, 0.5)", "band_gap_with_spin_orbit_eV": 4.33, "gap_type_with_spin_orbit": "indirect", "least_direct_gap_with_spin_orbit_eV": 4.36}, "ground_state": {"method": "r²SCAN+rVV10", "program": "dft", "energy_above_hull_meV_per_atom": 53, "band_gap_eV": 3.74, "band_gap_with_spin_orbit_eV": 3.54, "magnetic_order": "none"}, "notes_on_the_results": {"notes": ["The remaining notes are on the crystal's structure and ground state.", "The crystal's relaxation moved far from the starting structure."]}, "run_times": {"this_property": ["HSE06 single point with band energies, 2 runs (12 atoms): 16 s (20 k-points, bands at 4 k-points) and 73 s (12 k-points, bands at 3 k-points) on 16 vCPUs (Intel Xeon).", "HSE06+SOC single point with band energies (12 atoms, 12 k-points, bands at 3 k-points): 96 s on 16 vCPUs (Intel Xeon).", "Together these used 49 vCPU-minutes."]}}